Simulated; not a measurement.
{"formula": "Rb2SbBr6", "space_group": "Fm-3m", "property": "Mössbauer parameters", "of": {"nucleus": "121Sb"}, "method": {"name": "r²SCAN+rVV10", "program": "dft", "known_error": "In our tests its isomer shifts missed 16 measured ones by 0.5 mm/s on average, and its quadrupole couplings missed 83 measured ones of various elements, three of them Sb's, by 10% in the median."}, "notes": ["The parameters are for atoms at rest. Velocities are for the γ ray of 37.13 keV.", "The isomer shift is against InSb, from the density at the nucleus by a straight line that is fitted to the measured shifts of 16 sites. In our tests that line put InSb itself at +0.47 mm/s, and not at zero. How well it ranks similar crystals hasn't been tested.", "The values leave out spin–orbit coupling."], "caution": "The crystal's structure or ground state is in some doubt; see the notes after the results.", "structure": {"cell": {"a": 10.608}, "sites": [["Rb", "8c", 0.25, 0.25, 0.25], ["Sb", "4a", 0, 0, 0], ["Br", "24e", 0.2525, 0, 0]], "relaxed_in": "r²SCAN+rVV10", "starting_structure": "a measured one from the Crystallography Open Database"}, "values": {"sites": {"Sb": {"isomer_shift_mm_per_s": -4.24, "quadrupole_coupling_mm_per_s": 0}}}, "ground_state": {"method": "r²SCAN+rVV10", "program": "dft", "energy_above_hull_meV_per_atom": 0, "magnetic_order": "none"}, "notes_on_the_results": {"notes": ["By Löwdin's projections, Sb's valence shell holds 1.72 s and 2.28 p electrons. These counts move charge from anions to cations, so they compare only between sites with like neighbours, and to about 0.03 electron. In a few test crystals an s electron was worth about −19 mm/s of shift, and a p electron +1.", "The remaining notes are on the crystal's structure and ground state.", "The crystal's relaxation began in space group I4_1/amd with 36 atoms in the primitive cell, and ended within 0.03 Å of the higher symmetry of space group Fm-3m.", "By the formula's charges, its Sb has a partly filled s shell, so in the real crystal those ions may split into two valences and open a gap. In our tests BaBiO₃, SrBiO₃ and BiO₂ were metals with one Bi site, but had gaps in lower forms with two."]}, "run_times": {"this_property": ["r²SCAN+rVV10 single point with electric field gradients (9 atoms, 11×11×11 k-mesh): 9 s on 16 vCPUs (AMD EPYC).", "r²SCAN+rVV10 single point with electric field gradients (9 atoms, 9×9×9 k-mesh): 15 s on 4 vCPUs (AMD EPYC).", "r²SCAN+rVV10 single point (9 atoms, 7×7×7 k-mesh): 18 s on 4 vCPUs (AMD EPYC).", "Together these used 4.6 vCPU-minutes."]}}